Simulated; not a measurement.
{"formula": "Mg6Sn2N", "space_group": "Fm-3m", "property": "orbital make-up of the electronic states", "method": {"name": "r²SCAN, with Löwdin's projections of the states", "program": "our DFT code", "known_error": "In our tests on 61 crystals, our DFT code and VASP agreed within 0.05 eV on a centre and 1 point on a share nine times in ten, but another choice of orbitals often changes a share by 10 to 60% of itself, and typically moves a centre by 0.1 eV, or by 0.3 for an early metal's d and 0.7 for a metal's p."}, "notes": ["Our DFT code projects the states on free atoms' orbitals, made orthogonal by Löwdin's method, and our own script averages over energy, so counts and shares are approximate.", "A shell's centre is the mean energy of the middle 80% of its filled states, over all its element's atoms, and its marks are the means around their 10% and 90% points. Its count includes its share of the bonds, so a formally empty shell has one too.", "What a shell has below the lowest energy that is counted, as in the 2s bands of N, O and F, is left out, so its count can be short.", "Energies are from the Fermi level, and states are counted down to −12 eV, or −17 for Sn 5s. A shell may have gaps between its marks, so its centre is a mean and needn't be a level. Weight in a distant band can pull a mark far out, and the centre too.", "Densities of states are of both spins, and are converged to about 5%, except beside narrow peaks and in dips. Those at the Fermi level are averaged over about 0.1 eV, so beside a steep edge they take in its tail.", "The rest of the states lies in shells that aren't named, such as most elements' outer s, or in no orbital, as between the atoms. Most metals' empty p shells aren't projected on, so their neighbours' counts and shares take in part of that weight.", "These states are calculated without spin–orbit coupling, which would split Sn 5p."], "values": {"filled_shells": {"Sn 5s": {"electrons_per_atom": 1.8, "centre_eV": -7.36, "lower_mark_eV": -8.7, "upper_mark_eV": -3.2}, "Sn 5p": {"electrons_per_atom": 4.3, "centre_eV": -2.31, "lower_mark_eV": -5.0, "upper_mark_eV": -0.4}, "N 2p": {"electrons_per_atom": 5.0, "centre_eV": -3.75, "lower_mark_eV": -5.1, "upper_mark_eV": -1.8}}, "states_at_the_fermi_level_per_eV_per_atom": 0.36, "mean_states_per_eV_per_atom_in_ranges_from_the_fermi_level": {"−1.5 to 0 eV": 0.37, "−0.3 to 0 eV": 0.43, "0 to 0.3 eV": 0.28, "0 to 1.5 eV": 0.12}, "shares_at_the_fermi_level_percent": {"Sn 5p": 63, "N 2p": 5, "Sn 5s": 1, "the rest": 31}, "states_at_the_fermi_level_per_eV_per_atom_of_its_element": {"Sn 5s": 0.009, "Sn 5p": 1.01, "N 2p": 0.17}}, "structure": {"cell": {"a": 8.819}, "sites": [["Mg", "24e", 0.2429, 0, 0], ["Sn", "8c", 0.25, 0.25, 0.25], ["N", "4a", 0, 0, 0]], "relaxed_in": "r²SCAN", "starting_structure": "a calculated one from the Alexandria database"}, "ground_state": {"method": "r²SCAN", "program": "our DFT code", "energy_above_hull_meV_per_atom": 53, "magnetic_order": "none"}, "notes_on_the_results": {"notes": ["Within 1.5 eV of the Fermi level the density of states, per eV and atom and averaged over about 0.1 eV, is highest (0.50) at −0.30 eV. It stays above half of that from −1.88 to +0.23 eV, which reaches beyond those 1.5 eV. Within 1.5 eV of the Fermi level it is lowest (0.002) at +0.85 eV."]}, "run_times": {"this_property": ["Our DFT code, r²SCAN single point with density of states (9 atoms, 7×7×7 k-mesh, 13×13×13 k-mesh for the density of states): 16 s on 4 vCPUs (AMD EPYC)."]}}